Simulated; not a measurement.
{"formula": "TlPd2Se3", "space_group": "P-3m1", "property": "effective masses", "method": {"name": "r²SCAN without spin–orbit coupling or phonons, as the bare bands' conductivity masses, averaged over each edge's carriers at 300 K", "program": "The DFT code and BoltzTraP2 26.3.1"}, "notes": ["A carrier's mass is the harmonic mean over directions.", "The distance to the next band is the least at one k-point, among the states within 0.1 eV of the edge.", "Spin–orbit coupling on its heavy atoms can change the masses markedly.", "Coordinates of k are in the reciprocal axes of the conventional cell."], "caution": "Some of these results are doubtful; see the notes after them.", "values": {"electron_mass_mₑ": 0.32, "electron_masses_by_direction_mₑ": {"in the ab plane": 0.27, "along c": 0.52}, "electron_density_of_states_mass_mₑ": 0.52, "effective_density_of_conduction_states_at_300_K_per_cm3": 9.4e+18, "conduction_bottom_at": "H", "distance_to_the_next_conduction_band_eV": 0.48, "hole_mass_mₑ": 0.4, "hole_masses_by_direction_mₑ": {"in the ab plane": 0.79, "along c": 0.2}, "hole_density_of_states_mass_mₑ": 0.86, "effective_density_of_valence_states_at_300_K_per_cm3": 2e+19, "valence_top_at": "near k = (0, 0, 0.33)", "distance_to_the_next_valence_band_eV": 0.63}, "structure": {"cell": {"a": 7.414, "c": 5.957}, "sites": [["Tl", "2d", "1/3", "2/3", 0.3551], ["Pd", "1a", 0, 0, 0], ["Pd", "3e", 0.5, 0, 0], ["Se", "6i", 0.1694, 0.8306, 0.7853]], "relaxed_in": "r²SCAN", "starting_structure": "a calculated one from the Materials Project"}, "ground_state": {"method": "r²SCAN", "program": "dft", "energy_above_hull_meV_per_atom": 0, "magnetic_order": "none"}, "notes_on_the_results": {"notes": ["HSE06 puts the conduction bottom near k = (0, 0.41, 0.09), so the electrons' masses may differ from these.", "The gap of these bands, 0.22 eV, is well under HSE06's with spin–orbit coupling, 0.49, so a light band's mass is probably too light.", "The remaining notes are on the crystal's structure and ground state.", "Without spin–orbit coupling, a narrow gap in r²SCAN of a compound of Sb, Te, Hg or Tl can be too wide as well as too narrow."], "on_the_method": {"known_error": "These bands' gap is far from HSE06's, which our tests don't cover, and a light band's mass can then be off by a factor of two or more."}}, "run_times": {"this_property": ["r²SCAN single point with band energies, 2 runs (12 atoms, 150 k-points): 17 s (bands at 1 k-point) and 25 s (bands at 31 k-points) on 4 vCPUs (AMD EPYC).", "r²SCAN single point with band energies, 5 runs (12 atoms, 150 k-points): from 20 s (bands at 259 k-points) to 31 s (bands at 320 k-points) on 16 vCPUs (AMD EPYC), summing to 2.0 min.", "BoltzTraP2, band interpolation and Boltzmann transport (12 atoms, 3 bands, 714 irreducible k-points): 26 s on 4 vCPUs (Intel Xeon).", "Together these used 37 vCPU-minutes."]}}